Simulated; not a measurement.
{"formula": "LaIrZnAl", "space_group": "R3m", "property": "electric field gradients and quadrupole couplings", "method": {"name": "r²SCAN", "program": "dft", "known_error": "These runs use the DFT code's usual PAW data, as the ground state did."}, "notes": ["The gradients are for atoms at rest. Vzz is the tensor's principal value of largest size. A coupling is the size of eQVzz/h, for the isotope's tabulated quadrupole moment Q (Stone, IAEA, INDC(NDS)-0833, 2021).", "Spin–orbit coupling is left out, which can move the gradients at and beside Ir. In our tests it moved some heavy elements' by next to nothing, and Bi's in Bi₂Se₃ by over half.", "The gradients are those of the magnetic state, whose order, uneven filling of the orbitals or slight distortion can give a site a gradient or an asymmetry that the structure's symmetry forbids. Where it makes a site's atoms differ, the largest is given. An NQR line leaves out the hyperfine field of that order, which would split it."], "caution": "Some of these results are doubtful; see the notes after them.", "structure": {"cell": {"a": 4.363, "c": 15.419}, "sites": [["La", "3a", 0, 0, 0], ["Ir", "3a", 0, 0, 0.1941], ["Zn", "3a", 0, 0, 0.8009], ["Al", "3a", 0, 0, 0.5251]], "relaxed_in": "r²SCAN", "starting_structure": "a calculated one from the Alexandria database"}, "values": {"sites": {"La": {"Vzz_1e21_V_per_m2": -12.8, "asymmetry": 0.0, "isotope": "139La", "quadrupole_coupling_size_MHz": 63.8, "highest_NQR_line_MHz": 13.7}, "Ir": {"Vzz_1e21_V_per_m2": 34.1, "asymmetry": 0.0, "Vzz_axis": "along c", "isotope": "191Ir", "quadrupole_coupling_size_MHz": 673, "highest_NQR_line_MHz": 337}, "Zn": {"Vzz_1e21_V_per_m2": 6.09, "asymmetry": 0.0, "isotope": "67Zn", "quadrupole_coupling_size_MHz": 18.0, "highest_NQR_line_MHz": 5.39}, "Al": {"Vzz_1e21_V_per_m2": 5.0, "asymmetry": 0.0, "isotope": "27Al", "quadrupole_coupling_size_MHz": 17.7, "highest_NQR_line_MHz": 5.32}}}, "ground_state": {"method": "r²SCAN", "program": "dft", "energy_above_hull_meV_per_atom": 68, "magnetic_order": "ferromagnetic", "kind_of_order_is_decided_in_this_method": false}, "notes_on_the_results": {"notes": ["By Löwdin's projections in the DFT code, Ir's d orbitals hold 8.29 electrons, and dxy + dx²−y² − (dxz + dyz)/2 − dz² is −0.02, with z along the axis of Vzz. These counts move charge from anions to cations, so they compare only between sites with like neighbours, and to about 0.03 electron. A positive imbalance makes Vzz more positive, but uneven p orbitals, which aren't counted, often outweigh it.", "The gradient at Ir is less sure than the known error says.", "At La, Zn and Al, a coarser mesh of k-points may change the gradient by up to a quarter, or by 0.04 × 10²¹ V/m² where it is small.", "The remaining notes are on the crystal's structure and ground state.", "The magnetic order is undecided, since the lowest states are too close to rank with confidence. DFT often gives a metal weak moments that the real one lacks, so this one's may not be real."]}, "run_times": {"this_property": ["r²SCAN single point with electric field gradients (4 atoms, 16,000 k-points, spin-polarised): 4.7 min on 16 vCPUs (Intel Xeon).", "r²SCAN single point with electric field gradients on a coarser k-mesh as a check (4 atoms, 5,400 k-points, spin-polarised): 6.5 min on 4 vCPUs (Intel Xeon).", "r²SCAN single point (4 atoms, 2,560 k-points, spin-polarised): 36 s on 16 vCPUs (AMD EPYC).", "Together these used 1.8 vCPU-hours."]}}